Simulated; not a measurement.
{"formula": "Sr2Au4Zn3Si", "space_group": "P-4m2", "property": "orbital make-up of the electronic states", "method": {"name": "r²SCAN, with Löwdin's projections of the states", "program": "our DFT code", "known_error": "In our tests on 61 crystals, our DFT code and VASP agreed within 0.05 eV on a centre and 1 point on a share nine times in ten, but another choice of orbitals often changes a share by 10 to 60% of itself, and typically moves a centre by 0.1 eV, or by 0.3 for an early metal's d and 0.7 for a metal's p."}, "notes": ["Our DFT code projects the states on free atoms' orbitals, made orthogonal by Löwdin's method, and our own script averages over energy, so counts and shares are approximate.", "A shell's centre is the mean energy of the middle 80% of its filled states, over all its element's atoms, and its marks are the means around their 10% and 90% points. Its count includes its share of the bonds, so a formally empty shell has one too.", "In our tests against measurement (in arXiv:1505.05245 and arXiv:2007.11150), r²SCAN put the d states of Zn and Cd 1.6 to 3.2 eV too high.", "Energies are from the Fermi level, and states are counted down to −12 eV, or −17 for Zn 3d and Si 3p. A shell may have gaps between its marks, so its centre is a mean and needn't be a level. Weight in a distant band can pull a mark far out, and the centre too.", "Densities of states are of both spins, and are converged to about 5%, except beside narrow peaks and in dips. Those at the Fermi level are averaged over about 0.1 eV, so beside a steep edge they take in its tail.", "The empty d shell of Sr is projected on for the shares, and not for the counts.", "The d shell of Sr is wide enough to take in part of the neighbours' states, so its weight at the Fermi level can be too high.", "These states are calculated without spin–orbit coupling, which would split Au 5d."], "caution": "Some of these results are doubtful; see the notes after them.", "structure": {"cell": {"a": 4.536, "c": 10.147}, "sites": [["Sr", "2g", 0, 0.5, 0.251], ["Au", "1a", 0, 0, 0], ["Au", "1b", 0.5, 0.5, 0], ["Au", "2g", 0, 0.5, 0.6189], ["Zn", "1c", 0.5, 0.5, 0.5], ["Zn", "2g", 0, 0.5, 0.8725], ["Si", "1d", 0, 0, 0.5]], "relaxed_in": "r²SCAN", "starting_structure": "a calculated one from the Alexandria database"}, "values": {"filled_shells": {"Au 5d": {"electrons_per_atom": 9.8, "centre_eV": -5.04, "lower_mark_eV": -6.6, "upper_mark_eV": -3.9}, "Zn 3d": {"electrons_per_atom": 10.0, "centre_eV": -7.63, "lower_mark_eV": -7.9, "upper_mark_eV": -6.7}, "Si 3p": {"electrons_per_atom": 3.5, "centre_eV": -3.16, "lower_mark_eV": -6.8, "upper_mark_eV": -0.6}}, "states_at_the_fermi_level_per_eV_per_atom": 0.31, "mean_states_per_eV_per_atom_in_ranges_from_the_fermi_level": {"−1.5 to 0 eV": 0.33, "−0.3 to 0 eV": 0.28, "0 to 0.3 eV": 0.39, "0 to 1.5 eV": 0.41}, "shares_at_the_fermi_level_percent": {"Sr 4d": 27, "Si 3p": 9, "Au 5d": 6, "the rest": 57}, "states_at_the_fermi_level_per_eV_per_atom_of_its_element": {"Sr 4d": 0.43, "Au 5d": 0.05, "Zn 3d": 0.005, "Si 3p": 0.28}}, "ground_state": {"method": "r²SCAN", "program": "our DFT code", "energy_above_hull_meV_per_atom": 27, "magnetic_order": "none"}, "notes_on_the_results": {"notes": ["Within 1.5 eV of the Fermi level the density of states, per eV and atom and averaged over about 0.1 eV, is highest (0.46) at +1.35 eV. Within 1.5 eV of the Fermi level it is lowest (0.27) at the lower end of that range.", "The rest of the states lies in shells that aren't named, such as most elements' outer s, or in no orbital, as between the atoms. At the Fermi level it is so large that the named shells are a poor description. Most metals' empty p shells aren't projected on, so their neighbours' counts and shares take in part of that weight."]}, "run_times": {"this_property": ["Our DFT code, r²SCAN single point with density of states, 2 runs (10 atoms, 256 k-points, 1,575-point k-mesh for the density of states): 33 to 37 s each on 16 vCPUs (AMD EPYC).", "Of these, the runs added for the analysis of the shells (methods run: r²SCAN) used 9.9 vCPU-minutes.", "Of these, the runs added for the analysis of the Fermi level (methods run: r²SCAN) used 8.8 vCPU-minutes.", "A calculation may also rest on runs that weren't added for it."]}}